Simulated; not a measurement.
{"material": "amorphous Sb₂₉Se₇₁", "family": "selector and phase-change alloys", "design": {"base": "Se", "second": "Sb", "second_percent": 29, "third": null, "third_percent": 0, "fourth": null, "fourth_percent": 0}, "nominal_atomic_percent": {"Sb": 29.0, "Se": 71.0}, "method": "One cell of this glass. A learned potential (a NEP) made a melt of about 100 atoms at 1400 K. The DFT code then cooled it on r²SCAN+rVV10's own forces, from 1200 to 300 K at 14 K/ps under 0.3 GPa, at Γ, with large-core PAW datasets, a cutoff of 300 eV, a smearing of 0.15 eV, steps of 10 fs and a loose convergence of the electrons. It then relaxed the atoms and the volume at 0 K, with its usual datasets. One cell's values scatter about the glass's. The load was chosen to bring six trial glasses near their measured densities when a learned potential cooled them. So fast a quench leaves more disorder than a real glass has, and the composition may really crystallise or unmix. The DFT code calculated the cells in r²SCAN+rVV10 at Γ, without spin. A cell counts as relaxed if no force is over 0.15 eV/Å. A learned potential proposes how the ions follow a strain or a field, and directions in which it slides are pinned. That can leave one cell's modulus a fifth too high. The moduli are Voigt's averages, an upper bound. Neighbours are counted within 0.4 Å of the sum of their covalent radii but not across four-membered rings, and their means are over the atoms. The mean bond length averages each kind of bond's median. The formation energy is from the elements' crystals, in the same build and at the same cutoff but on their own k-meshes, with no correction. The electrons' responses are plain r²SCAN's. ε∞ and the Born charges are by perturbation theory, on a shifted 2×2×2 mesh. The spectrum is the DFT code's, of independent electrons on a 2×2×2 mesh, with the empty bands raised by HSE06's shift. Tauc's line is fitted where α is 100,000 to 400,000 per cm. The index is at 1550 nm, from that spectrum alone. The index leaves out the defects' absorption, below the Tauc gap or under 0.25 eV in r²SCAN. From that cut up to the foot of the range of Tauc's fit, or to 0.2 eV above the cut if that is higher, ε₂ is capped by a curve of Tauc's form, (1 − cut/E)², which is scaled to meet the spectrum there, so that ε₂ falls to zero with no step. That shape is a choice. The cut, and the share of ε₂ that the cap keeps, are the whole glass's. A nearly gapless cell's index can be a fifth from the others'. In plain r²SCAN this cell's gap is 1.17 eV at Γ, but 1.06 eV on the spectrum's mesh, so a gap at Γ overstates its band gap.", "check_against_measurements": "None of these values has been checked against measurements.", "atoms_in_the_cell": {"Sb": 30, "Se": 73}, "density_g_per_cm3": 4.928, "youngs_modulus_gpa": null, "mean_coordination": 2.311, "mean_bond_length_angstrom": 2.562, "formation_energy_ev_per_atom": -0.108, "static_dielectric_constant": 21.732, "refractive_index": 3.036, "tauc_gap_ev": 1.361, "bulk_modulus_gpa": null, "shear_modulus_gpa": null, "electronic_dielectric_constant": 9.311, "hse06_gap_between_levels_at_gamma_ev": 1.595, "failures": [], "structure_relaxed_by_dft": {"cubic_cell_side_angstrom": 14.695, "positions_angstrom": {"Sb": [[1.447, 0.033, 12.202], [7.101, 9.805, 14.6], [7.746, 4.417, 13.809], [2.073, 10.081, 6.166], [4.361, 2.789, 14.306], [10.736, 2.05, 14.538], [12.512, 14.123, 11.46], [11.662, 2.179, 6.164], [6.984, 6.836, 8.612], [13.195, 4.992, 8.82], [13.629, 11.239, 14.071], [12.107, 12.76, 7.197], [2.36, 8.194, 11.467], [4.564, 13.311, 7.435], [13.974, 4.953, 4.791], [3.486, 7.066, 6.04], [0.156, 0.989, 8.236], [2.866, 3.456, 6.892], [8.485, 14.032, 7.167], [4.296, 4.461, 3.278], [11.011, 7.407, 10.929], [3.36, 10.846, 13.984], [2.16, 13.675, 2.707], [6.823, 0.376, 4.368], [5.047, 5.333, 11.679], [6.914, 14.494, 0.78], [14.1, 9.647, 8.595], [9.378, 6.742, 1.237], [13.494, 11.651, 3.798], [6.916, 10.159, 6.498]], "Se": [[3.095, 3.802, 12.296], [12.414, 1.819, 8.652], [9.013, 14.166, 2.323], [7.876, 3.238, 6.78], [10.914, 14.325, 0.839], [9.789, 10.363, 11.281], [4.917, 11.566, 5.508], [2.869, 6.641, 3.586], [0.324, 10.065, 2.369], [10.128, 5.463, 13.739], [4.963, 4.959, 6.484], [2.395, 11.038, 2.961], [6.017, 8.243, 4.728], [5.555, 12.55, 1.991], [6.281, 1.827, 11.108], [14.333, 13.783, 2.485], [14.686, 6.264, 1.127], [11.473, 10.937, 2.328], [13.976, 4.289, 0.041], [14.647, 13.656, 9.879], [9.545, 9.062, 0.12], [5.369, 13.482, 12.627], [14.164, 2.426, 5.365], [2.958, 6.812, 13.63], [3.129, 0.525, 14.299], [6.849, 6.372, 0.822], [1.103, 11.121, 12.638], [7.836, 6.737, 5.1], [8.461, 2.715, 0.964], [8.599, 2.508, 11.521], [1.136, 2.857, 9.811], [11.561, 4.651, 3.367], [9.461, 0.644, 12.65], [7.043, 10.788, 2.349], [10.218, 13.19, 8.904], [10.939, 10.616, 6.084], [14.129, 2.67, 1.694], [9.889, 11.253, 4.123], [1.297, 5.542, 6.987], [7.406, 12.486, 11.759], [3.635, 6.526, 9.878], [5.939, 3.67, 9.723], [13.037, 8.661, 13.635], [8.899, 7.659, 7.002], [8.017, 7.214, 11.08], [1.999, 9.966, 8.817], [5.564, 0.892, 6.632], [13.588, 14.476, 13.761], [3.874, 13.088, 10.845], [14.42, 8.824, 6.165], [12.14, 5.583, 6.558], [14.666, 2.202, 11.762], [10.461, 9.373, 9.238], [6.818, 12.605, 8.614], [2.806, 4.096, 1.199], [11.403, 14.353, 5.306], [4.357, 9.854, 11.814], [3.053, 8.588, 0.527], [10.753, 5.073, 9.8], [0.879, 12.483, 6.2], [8.321, 12.09, 13.902], [7.491, 9.568, 11.344], [11.898, 2.483, 2.577], [12.486, 11.491, 11.731], [2.312, 14.11, 5.348], [13.775, 7.425, 10.033], [2.606, 2.82, 4.404], [9.06, 1.707, 8.131], [5.313, 1.238, 2.462], [5.561, 8.994, 8.381], [3.29, 0.628, 10.248], [12.848, 7.719, 1.094], [8.326, 2.558, 4.588]]}}, "notes_on_the_results": {"why_null": "Values of youngs_modulus_gpa, bulk_modulus_gpa and shear_modulus_gpa that aren't known to be sound are left out."}, "run_times": ["melt and quench on a learned NEP in LAMMPS, and an anneal on PET-MAD-S 1.6, of which only 4 hot melts are used here, 6 runs (97 to 103 atoms): 684 to 1,301 s each on 4 vCPUs (AMD EPYC, Intel Xeon).", "r²SCAN+rVV10 dynamics in the DFT code, for one of a quench's four stages, 16 runs (97 to 103 atoms): 2,446 to 9,288 s each on 16 vCPUs (AMD EPYC, Intel Xeon).", "r²SCAN+rVV10 relaxation, 4 runs (97 to 103 atoms): 114 to 489 s each on 8 vCPUs (Intel Xeon).", "r²SCAN+rVV10 elastic constants in the DFT code, with the ions' moves proposed by the learned potential PET-MAD-S 1.6, 4 runs (97 to 103 atoms): 211 to 526 s each on 16 vCPUs (AMD EPYC, Intel Xeon).", "r²SCAN optical spectrum and HSE06 levels in the DFT code, 4 runs (97 to 103 atoms): 168 to 490 s each on 16 vCPUs (Intel Xeon).", "r²SCAN response to a field in the DFT code, 4 runs (97 to 103 atoms): 324 to 826 s each on 16 vCPUs (AMD EPYC, Intel Xeon).", "r²SCAN+rVV10 force constants in the DFT code, along moves proposed by the learned potential PET-MAD-S 1.6, 4 runs (97 to 103 atoms): 162 to 596 s each on 16 vCPUs (AMD EPYC, Intel Xeon)."]}